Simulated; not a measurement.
{"formula": "MgNiAs", "space_group": "R-3m", "property": "orbital make-up of the electronic states", "method": {"name": "r²SCAN, with Löwdin's projections of the states", "program": "our DFT code", "known_error": "In our tests on 61 crystals, our DFT code and VASP agreed within 0.05 eV on a centre and 1 point on a share nine times in ten, but another choice of orbitals often changes a share by 10 to 60% of itself, and typically moves a centre by 0.1 eV, or by 0.3 for an early metal's d and 0.7 for a metal's p."}, "notes": ["Our DFT code projects the states on free atoms' orbitals, made orthogonal by Löwdin's method, and our own script averages over energy, so counts and shares are approximate.", "A shell's centre is the mean energy of the middle 80% of its filled states, over all its element's atoms, and its marks are the means around their 10% and 90% points. Its count includes its share of the bonds, so a formally empty shell has one too.", "Energies are from the Fermi level, and states are counted down to −12 eV, or −17 for As 4s and As 4p. A shell may have gaps between its marks, so its centre is a mean and needn't be a level. Weight in a distant band can pull a mark far out, and the centre too.", "Densities of states are of both spins, and are converged to about 5%, except beside narrow peaks and in dips. Those at the Fermi level are averaged over about 0.1 eV, so beside a steep edge they take in its tail.", "The rest of the states lies in shells that aren't named, such as most elements' outer s, or in no orbital, as between the atoms. Most metals' empty p shells aren't projected on, so their neighbours' counts and shares take in part of that weight."], "caution": "The crystal's structure or ground state is in some doubt; see the notes after the results.", "structure": {"cell": {"a": 4.052, "c": 19.646}, "sites": [["Mg", "6c", 0, 0, 0.2288], ["Ni", "6c", 0, 0, 0.3629], ["As", "3a", 0, 0, 0], ["As", "3b", 0, 0, 0.5]], "relaxed_in": "r²SCAN", "starting_structure": "a calculated one from the Alexandria database"}, "values": {"filled_shells": {"Ni 3d": {"electrons_per_atom": 9.0, "centre_eV": -2.06, "lower_mark_eV": -3.8, "upper_mark_eV": -0.9}, "As 4s": {"electrons_per_atom": 1.7, "centre_eV": -11.83, "lower_mark_eV": -13.0, "upper_mark_eV": -7.8}, "As 4p": {"electrons_per_atom": 4.5, "centre_eV": -3.91, "lower_mark_eV": -6.3, "upper_mark_eV": -1.1}}, "states_at_the_fermi_level_per_eV_per_atom": 0.44, "mean_states_per_eV_per_atom_in_ranges_from_the_fermi_level": {"−1.5 to 0 eV": 0.79, "−0.3 to 0 eV": 0.44, "0 to 0.3 eV": 0.47, "0 to 1.5 eV": 0.22}, "shares_at_the_fermi_level_percent": {"Ni 3d": 57, "As 4p": 31, "As 4s": 2, "the rest": 9}, "states_at_the_fermi_level_per_eV_per_atom_of_its_element": {"Ni 3d": 0.75, "As 4s": 0.03, "As 4p": 0.41}}, "ground_state": {"method": "r²SCAN", "program": "our DFT code", "energy_above_hull_meV_per_atom": 31, "magnetic_order": "none"}, "notes_on_the_results": {"notes": ["Within 1.5 eV of the Fermi level the density of states, per eV and atom and averaged over about 0.1 eV, is highest (1.74) at the lower end of that range. Within 1.5 eV of the Fermi level it is lowest (0.054) at +1.30 eV.", "The remaining notes are on the crystal's structure and ground state.", "Another structure of this formula, one from OQMD in space group P4/nmm, lies 20 meV per atom below the crystal."]}, "run_times": {"this_property": ["Our DFT code, r²SCAN single point with density of states (6 atoms, 10×10×10 k-mesh, 19×19×19 k-mesh for the density of states): 12 s on 16 vCPUs (AMD EPYC)."]}}